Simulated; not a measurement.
{"formula": "Ni7SnP2", "space_group": "I4/mmm", "property": "Mössbauer parameters", "of": {"nucleus": "119Sn"}, "method": {"name": "r²SCAN", "program": "dft", "known_error": "In our tests its isomer shifts missed 27 measured ones by 0.12 mm/s on average, and its splittings were typically a quarter off, and too large for tin(II)."}, "notes": ["The parameters are for atoms at rest. Velocities are for the γ ray of 23.87 keV. The splitting has the sign of eQVzz, for the excited level's tabulated quadrupole moment Q of −132 mb (Stone, IAEA, INDC(NDS)-0833, 2021).", "The hyperfine field rests on the calculated magnetic order, leaves out its orbital and dipolar parts, and isn't given as a value. At Sb in Pd₂MnSb it was 15% too large (Phys. Rev. C 13, OSTI 7362589).", "The isomer shift is against CaSnO₃ or SnO₂, from the density at the nucleus by a straight line that is fitted to the measured shifts of 27 sites. How well it ranks similar crystals hasn't been tested.", "Spin–orbit coupling is left out, which can move the gradients at and beside Sn. In our tests it moved some heavy elements' by next to nothing, and Bi's in Bi₂Se₃ by over half.", "The gradients are those of the magnetic state, whose order, uneven filling of the orbitals or slight distortion can give a site a gradient or an asymmetry that the structure's symmetry forbids."], "caution": "The crystal's structure or ground state is in some doubt; see the notes after the results.", "structure": {"cell": {"a": 3.676, "c": 17.788}, "sites": [["Ni", "2a", 0, 0, 0], ["Ni", "4d", 0, 0.5, 0.25], ["Ni", "8g", 0, 0.5, 0.1062], ["Sn", "2b", 0, 0, 0.5], ["P", "4e", 0, 0, 0.175]], "relaxed_in": "r²SCAN", "starting_structure": "a calculated one from the Alexandria database"}, "values": {"sites": {"Sn": {"isomer_shift_mm_per_s": 1.29, "quadrupole_splitting_mm_per_s": 0.08, "Vzz_1e21_V_per_m2": -1.0, "asymmetry": 0, "Vzz_axis": "along c", "contact_hyperfine_field_T": null}}}, "ground_state": {"method": "r²SCAN", "program": "dft", "energy_above_hull_meV_per_atom": 6, "magnetic_order": "ferromagnetic", "kind_of_order_is_decided_in_this_method": false}, "notes_on_the_results": {"notes": ["At Sn the calculation gives a contact hyperfine field of +0.1 T, counted as positive along the crystal's net spin moment.", "By Löwdin's projections, Sn's valence shell holds 1.43 s and 3.17 p electrons, of which the p orbital along the axis of Vzz holds 1.10 electrons, and the two across it 1.04 each on average. These counts move charge from anions to cations, so they compare only between sites with like neighbours, and to about 0.03 electron. In our tests an imbalance of under 0.2 electron followed the gradient poorly. In a few test crystals an s electron was worth about +3.6 mm/s of shift, and a p electron −0.4.", "The remaining notes are on the crystal's structure and ground state.", "DFT often gives a metal weak moments that the real one lacks, so this one's may not be real."]}, "run_times": {"this_property": ["r²SCAN single point with electric field gradients, 2 runs (10 atoms, spin-polarised): 94 s (1,600 k-points) and 3.0 min (3,456 k-points) on 16 vCPUs (AMD EPYC).", "r²SCAN single point (10 atoms, 800 k-points, spin-polarised): 61 s on 16 vCPUs (AMD EPYC).", "Together these used 90 vCPU-minutes."]}}